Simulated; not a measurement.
{"formula": "La2N2S", "space_group": "C2/c", "property": "Seebeck coefficient against doping and temperature", "of": {"carriers": "holes"}, "method": {"name": "Boltzmann equation at a constant relaxation time, on r²SCAN's bands with spin–orbit coupling", "program": "The DFT code and BoltzTraP2 26.3.1", "known_error": "In our tests on 18 doped crystals with gaps under 1 eV in r²SCAN, it missed 76 measured coefficients by 24 μV/K in the median, and nine in ten by under 100."}, "notes": ["BoltzTraP2 interpolated the bands from 632 k-points that symmetry leaves distinct, and misses further points near the edges by about 3 meV.", "Each mass is that of one parabolic band with as many holes and the same conductivity or Seebeck coefficient. Those are of the holes alone, and count the undoped crystal's own among them.", "While one sign of carrier conducts, the coefficient depends on how the relaxation time changes with energy, and not on its length. The second set of values has scattering in proportion to the density of states, which in doped crystals missed measurements by more, nearly always falling short, and sometimes had the wrong sign.", "The highest power factor is sought among the dopings of 10¹⁷ to 10²¹ per cm³ that give the coefficient the carriers' own sign, and leave the Fermi level within 0.5 eV of the gap.", "Doping only moves the Fermi level in the static crystal's bands, which is crude at 10²¹ per cm³. Phonon drag and polarons are left out, and whether the crystal can be so doped or so heated isn't calculated."], "caution": "Some of these results are doubtful; see the notes after them.", "values": {"net_doping_per_cm3": [1e+18, 1e+19, 1e+20, 1e+21], "seebeck_coefficient_microvolt_per_K": {"300 K": [619, 421, 230, 65], "600 K": [694, 504, 308, 127], "900 K": [162, 493, 349, 158]}, "seebeck_coefficient_with_scattering_by_density_of_states_microvolt_per_K": {"300 K": [552, 356, 174, 52], "600 K": [638, 464, 272, 123], "900 K": [28, 449, 336, 166]}, "seebeck_coefficient_by_axis_microvolt_per_K": {"best conducting": {"300 K": [622, 424, 233, 68], "600 K": [704, 509, 312, 133], "900 K": [427, 530, 355, 164]}, "second": {"300 K": [603, 405, 214, 47], "600 K": [651, 476, 279, 91], "900 K": [-265, 356, 313, 123]}, "third": {"300 K": [631, 433, 243, 70], "600 K": [634, 504, 306, 102], "900 K": [-445, 197, 326, 122]}}, "conductivity_over_relaxation_time_1e18_per_ohm_m_s": {"300 K": [0.038, 0.38, 3.7, 31], "600 K": [0.034, 0.34, 3.3, 30], "900 K": [0.13, 0.34, 3.1, 29]}, "conductivity_over_relaxation_time_by_axis_1e18_per_ohm_m_s": {"best conducting": {"300 K": [0.091, 0.91, 9.0, 77], "600 K": [0.084, 0.83, 8.2, 76], "900 K": [0.26, 0.84, 7.9, 76]}, "second": {"300 K": [0.019, 0.19, 1.8, 13], "600 K": [0.015, 0.14, 1.4, 10], "900 K": [0.093, 0.14, 1.1, 9.1]}, "third": {"300 K": [0.0036, 0.036, 0.37, 3.7], "600 K": [0.0036, 0.035, 0.35, 3.1], "900 K": [0.048, 0.043, 0.31, 2.7]}}, "undoped_seebeck_coefficient_microvolt_per_K": {"600 K": -29, "900 K": 30}, "undoped_seebeck_coefficient_with_scattering_by_density_of_states_microvolt_per_K": {"600 K": -395, "900 K": -88}, "undoped_seebeck_coefficient_by_axis_microvolt_per_K": {"best conducting": {"600 K": 418, "900 K": 343}, "second": {"600 K": -501, "900 K": -372}, "third": {"600 K": -697, "900 K": -499}}, "undoped_conductivity_over_relaxation_time_1e18_per_ohm_m_s": {"600 K": 0.0045, "900 K": 0.13}, "undoped_conductivity_over_relaxation_time_by_axis_1e18_per_ohm_m_s": {"best conducting": {"600 K": 0.0074, "900 K": 0.23}, "second": {"600 K": 0.0039, "900 K": 0.1}, "third": {"600 K": 0.0022, "900 K": 0.057}}, "undoped_carriers_of_each_sign_per_cm3": {"600 K": 6.4e+16, "900 K": 2.2e+18}, "fermi_level_below_the_valence_band_top_eV": {"300 K": [-0.12, -0.06, 0.01, 0.12], "600 K": [-0.3, -0.18, -0.05, 0.11], "900 K": [-0.42, -0.31, -0.13, 0.09]}, "conductivity_mass_in_electron_masses": {"300 K": [0.75, 0.75, 0.75, 0.9], "600 K": [0.84, 0.84, 0.85, 0.94], "900 K": [0.9, 0.9, 0.91, 0.96]}, "seebeck_mass_in_electron_masses": {"300 K": [2.6, 2.6, 2.7, 2.2], "600 K": [2.5, 2.5, 2.5, 2.4], "900 K": [2.3, 2.3, 2.3, 2.2]}, "highest_power_factor_over_relaxation_time_1e10_W_per_m_K2_s": {"300 K": 24, "600 K": 50, "900 K": 74}, "doping_at_that_power_factor_per_cm3": {"300 K": 3e+20, "600 K": 6e+20, "900 K": 9e+20}, "seebeck_coefficient_at_that_power_factor_microvolt_per_K": {"300 K": 151, "600 K": 162, "900 K": 168}, "gap_of_these_bands_eV": 0.81}, "structure": {"cell": {"a": 13.891, "b": 4.204, "c": 6.689, "beta": 101.44}, "sites": [["La", "8f", 0.1432, 0.2147, 0.146], ["N", "8f", 0.221, 0.366, 0.5303], ["S", "4e", 0, 0.7248, 0.25]], "relaxed_in": "r²SCAN", "starting_structure": "a calculated one from the Alexandria database"}, "ground_state": {"method": "r²SCAN", "program": "dft", "energy_above_hull_meV_per_atom": 0, "magnetic_order": "none"}, "notes_on_the_results": {"notes": ["The undoped crystal's own electrons and holes change the coefficient by 10 μV/K or more up to 10¹⁹ per cm³ at 900 K, and the second set's often at heavier doping and lower temperature too. Those values hang on the gap, and on giving electrons and holes the same relaxation time. r²SCAN usually makes a gap too narrow. HSE06 gives these bands a gap of 1.26 eV.", "The bands have a gap of 0.81 eV, against a gap of 0.81 eV without spin–orbit coupling. r²SCAN puts empty f bands too low and filled ones too high, so these results would be unreliable if the narrow f bands of La lay near a band edge, which this calculation doesn't tell.", "Within 0.3 eV of their top, the valence bands have maxima at a point near k = (1, 0.44, 0) (2 valleys). Here k is in the reciprocal axes of the conventional cell. Valleys with a barrier of under 15 meV between them count as one.", "The undoped values hang on the gap, and the coefficient above all on the assumption that electrons and holes have the same relaxation time. At 900 K the two sets disagree even in its sign, so the bands alone don't settle it. At 600 K they hold only for a perfect crystal, since a real one's defects can outnumber so few carriers. At 300 K the gap is too wide for the sums to give them.", "The values without an axis are for grains of all orientations side by side. In so low a symmetry the axes are the conductivity's principal ones, which are found anew at each doping and temperature. It can conduct under 5% as well along the third as it does at best, so the coefficient there is of little use, and a few carriers of the other sign can set it.", "The remaining notes are on the crystal's structure and ground state.", "At its size, the gap in r²SCAN is typically 20 to 40% too narrow, by our tests, and can be under half the real one."]}, "run_times": {"this_property": ["r²SCAN+SOC single point with band energies, 4 runs (10 atoms, 120 k-points): from 25 s (bands at 64 k-points) to 48 s (bands at 262 k-points) on 16 vCPUs (AMD EPYC), summing to 2.5 min.", "BoltzTraP2, band interpolation and Boltzmann transport (10 atoms, 7 bands, 632 irreducible k-points): 28 s on 4 vCPUs (AMD EPYC).", "BoltzTraP2, band interpolation and search for valleys (10 atoms, 7 bands, 632 irreducible k-points): 24 s on 4 vCPUs (AMD EPYC).", "Together these used 43 vCPU-minutes."]}}